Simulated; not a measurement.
{"formula": "Ca8Mn6Ti2O23", "space_group": "Pmm2", "property": "plasma frequency and Fermi velocity", "method": {"name": "r²SCAN+U (U = 1.7 eV on Mn and 1.4 eV on Ti)", "program": "The DFT code and BoltzTraP2 26.3.1", "known_error": "In our tests on 28 metals, its plasma frequencies missed the measured ones by 13% in the median and were mostly too high, most of all in the magnets Fe and FeSn, at 1.7 and 2.6 times the measured."}, "notes": ["BoltzTraP2 interpolated the bands from 225 irreducible k-points. The sums over the Fermi surface are at 300 K, without spin–orbit coupling. The plasma frequency is Drude's, unscreened. All electrons are taken to have one mean free path λ, which isn't calculated. Correlations that make electrons heavier are left out.", "These figures depend on the U, and this method can leave a real Mott insulator metallic.", "These are the figures of the magnetic order that is given, and can change much with that order.", "The remaining notes are on the crystal's structure and ground state.", "r²SCAN+U can choose the wrong magnetic order, or give one to a crystal that really has none."], "caution": "The crystal's structure or ground state is in some doubt; see the notes after the results.", "structure": {"cell": {"a": 7.585, "b": 7.476, "c": 7.624}, "sites": [["Ca", "4i", 0.2344, 0.2421, 0], ["Ca", "4i", 0.235, 0.2431, 0.4849], ["Mn", "1a", 0, 0, 0.2368], ["Mn", "1a", 0, 0, 0.7371], ["Mn", "1b", 0, 0.5, 0.2446], ["Mn", "1b", 0, 0.5, 0.7363], ["Mn", "1c", 0.5, 0, 0.2311], ["Mn", "1d", 0.5, 0.5, 0.2363], ["Ti", "1c", 0.5, 0, 0.7208], ["Ti", "1d", 0.5, 0.5, 0.7471], ["O", "1a", 0, 0, 0.4861], ["O", "1a", 0, 0, 0.9855], ["O", "1b", 0, 0.5, 0.4904], ["O", "1b", 0, 0.5, 0.9912], ["O", "1c", 0.5, 0, 0.4689], ["O", "1c", 0.5, 0, 0.9747], ["O", "1d", 0.5, 0.5, 0.9771], ["O", "2e", 0.2476, 0, 0.7333], ["O", "2e", 0.2495, 0, 0.2262], ["O", "2f", 0.2525, 0.5, 0.2672], ["O", "2f", 0.2485, 0.5, 0.7233], ["O", "2g", 0, 0.2499, 0.2351], ["O", "2g", 0, 0.2492, 0.74], ["O", "2h", 0.5, 0.2503, 0.2339], ["O", "2h", 0.5, 0.2596, 0.6739]], "relaxed_in": "r²SCAN+U (U = 1.7 eV on Mn and 1.4 eV on Ti)", "starting_structure": "a calculated one from the Materials Project"}, "values": {"plasma_frequency_eV": 1.98, "rms_fermi_velocity_1e5_m_per_s": 6.91, "resistivity_times_mean_free_path_1e-16_ohm_m2": 90.5, "lowest_plasma_frequency_eV": 0.49, "highest_plasma_frequency_eV": 2.89, "resistivity_times_mean_free_path_along_best_axis_1e-16_ohm_m2": 45.0, "resistivity_times_mean_free_path_along_worst_axis_1e-16_ohm_m2": 826, "spin_polarisation_of_current_percent": -11}, "ground_state": {"method": "r²SCAN+U", "program": "dft", "energy_above_hull_meV_per_atom": 76, "magnetic_order": "ferrimagnetic", "kind_of_order_is_decided_in_this_method": false}, "notes_on_the_results": {"notes": ["The plasma frequency is 2.89 eV along c, 1.77 along a and 0.49 along b, with a root mean square of 1.98.", "The resistivity times λ is 45.0 × 10⁻¹⁶ Ω m² along c, 103 along a and 826 along b, with a harmonic mean of 90.5.", "The mean plasma frequency is 1.32 eV for the majority spin and 1.48 eV for the minority spin, which add in squares. In these sums the two spins have 0.02 and 0.02 states per eV and atom, with root-mean-square velocities of 6.76 and 7.05 × 10⁵ m/s. With one relaxation time, the current's spin polarisation is 11%, in favour of the minority spin.", "The remaining notes are on the crystal's structure and ground state.", "The magnetic order is undecided, since the lowest states are too close to rank with confidence.", "The crystal comes out as a metal with its U, which suits insulators: a U favours moments, and an order of charges or orbitals that would open a gap can be missed."]}, "run_times": {"this_property": ["r²SCAN+U single point with band energies, 5 runs (39 atoms, 200 k-points, spin-polarised): from 3.6 min (bands at 45 k-points) to 16 min (bands at 320 k-points) on 16 vCPUs (Intel Xeon), summing to 43 min.", "BoltzTraP2, band interpolation and Boltzmann transport, 3 runs (39 atoms, 4 bands): from 3 s (45 irreducible k-points) to 3 s (225 irreducible k-points) on 4 vCPUs, summing to 9 s.", "Together these used 11 vCPU-hours."]}}